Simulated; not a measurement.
{"formula": "CsBF4", "space_group": "Pnma", "property": "Seebeck coefficient against doping and temperature", "of": {"carriers": "holes"}, "method": {"name": "Boltzmann equation at a constant relaxation time, on r²SCAN's bands with spin–orbit coupling", "program": "The DFT code and BoltzTraP2 26.3.1", "known_error": "In our only tests with gaps over 1 eV in r²SCAN, on three oxides and TiCoSb, whose gaps reach 2.2 eV, it fell short of all 14 measured coefficients, typically by a third. Our checks add no k-points between the lines that a note describes, so a value can occasionally be off by several times what they show, above all where many bands cross near an edge, as in a supercell."}, "notes": ["Each mass is that of one parabolic band with as many holes and the same conductivity or Seebeck coefficient.", "The values without an axis are for grains of all orientations side by side.", "While one sign of carrier conducts, the coefficient depends on how the relaxation time changes with energy, and not on its length. The second set of values has scattering in proportion to the density of states, which in doped crystals missed measurements by more, nearly always falling short, and sometimes had the wrong sign.", "Doping only moves the Fermi level in the static crystal's bands, which is crude at 10²¹ per cm³. Phonon drag and polarons are left out, and whether the crystal can be so doped or so heated isn't calculated.", "The remaining notes are on the crystal's structure and ground state.", "The gap of a halide in r²SCAN is typically 25 to 35% too narrow, by our tests."], "caution": "Some of these results are doubtful; see the notes after them.", "structure": {"cell": {"a": 9.73, "b": 5.702, "c": 7.653}, "sites": [["Cs", "4c", 0.1967, 0.25, 0.1559], ["B", "4c", 0.0406, 0.25, 0.7047], ["F", "4c", 0.1237, 0.25, 0.556], ["F", "4c", 0.4013, 0.25, 0.8405], ["F", "8d", 0.0693, 0.0494, 0.806]], "relaxed_in": "r²SCAN", "starting_structure": "a measured one from the Crystallography Open Database"}, "values": {"net_doping_per_cm3": [1e+18, 1e+19, 1e+20, 1e+21], "seebeck_coefficient_microvolt_per_K": {"300 K": [835, 637, 438, 241], "600 K": [893, 695, 496, 298], "900 K": [920, 722, 524, 325]}, "seebeck_coefficient_with_scattering_by_density_of_states_microvolt_per_K": {"300 K": [803, 604, 406, 211], "600 K": [882, 684, 486, 289], "900 K": [924, 726, 527, 330]}, "seebeck_coefficient_by_axis_microvolt_per_K": {"a": {"300 K": [837, 639, 440, 242], "600 K": [901, 703, 504, 306], "900 K": [931, 733, 534, 336]}, "b": {"300 K": [830, 631, 433, 236], "600 K": [885, 687, 488, 290], "900 K": [912, 714, 515, 316]}, "c": {"300 K": [844, 645, 447, 248], "600 K": [898, 700, 502, 303], "900 K": [924, 726, 527, 328]}}, "conductivity_over_relaxation_time_1e18_per_ohm_m_s": {"300 K": [0.00076, 0.0076, 0.075, 0.7], "600 K": [0.0004, 0.004, 0.04, 0.38], "900 K": [0.00027, 0.0027, 0.027, 0.27]}, "conductivity_over_relaxation_time_by_axis_1e18_per_ohm_m_s": {"a": {"300 K": [0.00052, 0.0052, 0.051, 0.48], "600 K": [0.00028, 0.0028, 0.028, 0.27], "900 K": [0.0002, 0.002, 0.02, 0.2]}, "b": {"300 K": [0.0011, 0.011, 0.11, 1.0], "600 K": [0.00055, 0.0055, 0.055, 0.52], "900 K": [0.00036, 0.0036, 0.036, 0.35]}, "c": {"300 K": [0.00065, 0.0065, 0.064, 0.61], "600 K": [0.00036, 0.0036, 0.036, 0.35], "900 K": [0.00025, 0.0025, 0.025, 0.25]}}, "fermi_level_below_the_valence_band_top_eV": {"300 K": [-0.21, -0.15, -0.09, -0.03], "600 K": [-0.47, -0.35, -0.23, -0.11], "900 K": [-0.74, -0.56, -0.38, -0.2]}, "conductivity_mass_in_electron_masses": {"300 K": [37, 37, 38, 40], "600 K": [71, 71, 71, 74], "900 K": [100, 100, 100, 110]}, "seebeck_mass_in_electron_masses": {"300 K": [14, 14, 14, 14], "600 K": [11, 11, 11, 11], "900 K": [9.1, 9.1, 9.1, 8.9]}, "highest_power_factor_over_relaxation_time_1e10_W_per_m_K2_s": {"300 K": 4.1, "600 K": 3.4, "900 K": 2.8}, "doping_at_that_power_factor_per_cm3": {"300 K": 1e+21, "600 K": 1e+21, "900 K": 1e+21}, "seebeck_coefficient_at_that_power_factor_microvolt_per_K": {"300 K": 241, "600 K": 298, "900 K": 325}, "gap_of_these_bands_eV": 8.71}, "ground_state": {"method": "r²SCAN", "program": "dft", "energy_above_hull_meV_per_atom": 0, "magnetic_order": "none"}, "notes_on_the_results": {"notes": ["The holes are so heavy that they may hop rather than move in bands, which the calculation assumes.", "The bands have a gap of 8.71 eV, against a gap of 8.71 eV without spin–orbit coupling.", "Within 0.3 eV of their top, the valence bands have maxima at a point near k = (0, 0.33, 0) (2 valleys), at the zone-boundary point k = (0, 0.5, 0) (one valley, 0.03 eV lower), at the zone-boundary point k = (0.5, 0.5, 0) (one valley, shared by 2 bands, 0.03 eV lower), at the zone-boundary point k = (0, 0, 0.5) (one valley, shared by 2 bands, 0.05 eV lower) and further off at other points. Here k is in the reciprocal axes of the conventional cell. Valleys with a barrier of under 15 meV between them count as one. Where two bands cross, the interpolation can make the crossing look like a valley.", "The sums count the calculated bands' states within 1.2 eV of the band edges, with BoltzTraP2's limit on the Fermi function's argument (fd._FD_XMAX) set to 60. For the second set, our script finds the mean squared velocity at each energy in bins of 0.005 meV, on up to eight randomly shifted k-meshes.", "BoltzTraP2 interpolated the bands from 219 k-points that symmetry leaves distinct, and misses further points near the edges by about 1 meV. The crystal's lattice planes lie up to 9.7 Å apart, so each k-point near a band edge was put on a line of 12 across the zone, at right angles to those planes. As a check, the sums were repeated with lines of half as many, and with a Fourier series that is smoother from one line to the next, each time with other random shifts. That changes the given tables of Seebeck coefficients and conductivities by 3% or less, with a coefficient's size taken as at least 86 μV/K and at most 500.", "The highest power factor is sought among the dopings of 10¹⁷ to 10²¹ per cm³ that give the coefficient the carriers' own sign, and leave the Fermi level within 0.5 eV of the gap. At 300, 600 and 900 K it is still rising at one of those limits.", "The remaining notes are on the crystal's structure and ground state.", "Learned potentials relaxed some other structures of this formula and put them higher, and DFT didn't calculate them, so one may still be lower."]}, "run_times": {"this_property": ["r²SCAN+SOC single point with band energies, 3 runs (24 atoms, 24 k-points): from 13 s (bands at 25 k-points) to 57 s (bands at 61 k-points) on 16 vCPUs, summing to 94 s.", "r²SCAN+SOC single point with band energies (24 atoms, 24 k-points, bands at 151 k-points): 3.9 min on 16 vCPUs (Intel Xeon).", "BoltzTraP2, band interpolation and Boltzmann transport, 3 runs (24 atoms, 26 bands): from 20 s to 28 s (both of those: 219 irreducible k-points) on 4 vCPUs (AMD EPYC), summing to 75 s.", "BoltzTraP2, band interpolation and search for valleys (24 atoms, 26 bands, 74 irreducible k-points): 2 s on 4 vCPUs (AMD EPYC).", "Together these used 92 vCPU-minutes."]}}